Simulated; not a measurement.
{"formula": "Ni5AlAs", "space_group": "P4/mmm", "property": "band gap", "method": {"name": "HSE06, without phonons or spin–orbit coupling", "program": "dft", "known_error": "In our tests HSE06 closed several narrow gaps, of up to 0.3 eV, and an optical one of 0.75 eV. A zero can also be false where the real crystal has a lower symmetry."}, "structure": {"cell": {"a": 3.615, "c": 6.345}, "sites": [["Ni", "1a", 0, 0, 0], ["Ni", "4i", 0, 0.5, 0.2706], ["Al", "1c", 0.5, 0.5, 0], ["As", "1b", 0, 0, 0.5]], "relaxed_in": "r²SCAN", "starting_structure": "a calculated one from the Open Quantum Materials Database"}, "values": {"band_gap_eV": 0.0}, "ground_state": {"method": "r²SCAN", "program": "dft", "energy_above_hull_meV_per_atom": 0, "band_gap_eV": 0.0, "magnetic_order": "none"}, "run_times": {"this_property": ["HSE06 single point with band energies (7 atoms, 216 k-points, bands at 5 k-points): 18 s on 16 vCPUs (AMD EPYC)."]}}